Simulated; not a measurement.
{"title": "Selective deposition: MoCl₅ [molybdenum pentachloride] on a layer of the inhibitor Si(nPr)(OMe)₃ [trimethoxy(propyl)silane] on bare W(110)", "layer": {"each_molecule_binds_by": "Si(nPr)(OMe)₃ → SiC₅H₁₃O₂* + CH₂O* + ½ H₂", "molecules_in_the_full_cell": 3, "molecules_per_nm2": 2.0, "note": "The layer is taken as given here, whether or not it would form and last at a process's temperature."}, "notation": "A star marks what is bound to the surface, and an inhibitor's group is written as its formula in square brackets.", "series": [{"series": "Selective deposition: MoCl₅ [molybdenum pentachloride] on a layer of Si(nPr)(OMe)₃ [trimethoxy(propyl)silane] on each surface", "what_changes": "the surface"}, {"series": "Selective deposition: each precursor on a layer of Si(nPr)(OMe)₃ [trimethoxy(propyl)silane] on bare W(110)", "what_changes": "the precursor"}, {"series": "Selective deposition: MoCl₅ [molybdenum pentachloride] on a layer of each inhibitor on bare W(110)", "what_changes": "the inhibitor"}], "method": {"slab": "The slab was cut from the bulk crystal, with 4 atomic layers. The lowest 2 are held at the bulk's places. Its pattern was then repeated in a wider cell. Learned potentials proposed the layer's packing. For this record DFT relaxed all but the 42 held atoms of the slab's 159 (W₈₄Si₃C₁₈H₄₅O₉), in a periodic cell of 12.94 by 12.94 Å at 118° (1.48 nm²) that is 27.5 Å high. Those atoms and that height are the full layer's.", "dft": "Plane-wave PAW DFT, with a cutoff of 540 eV (around which the plane waves fade out), a 2×2 mesh of k-points shifted from Γ by 0.5 and 0.5 of a step, Gaussian smearing of 0.2 eV and a dipole correction. Each gas is one molecule in a box, at the same cutoff. Structures were converged on r²SCAN+rVV10's own forces, to 0.05 eV/Å, or at worst 0.1, unless a doubt says otherwise, by our optimiser, in which a learned potential only chooses the next point. Each energy is then a single point with a search for lower electronic states, magnetic ones included. The values in optB88-vdW and rev-vdW-DF2 are such single points on r²SCAN+rVV10's structures, and not those methods' own minima or saddles.", "search": "The structures were proposed by the potential PET-MAD (PET-MAD-S 1.6, learned from r²SCAN without spin), with D3(BJ) added. For binding, the whole precursor was dropped on the layer from up to 32 starts, and the lowest were briefly annealed with the layer. A reaction's own start counts as bound too, unless the potential's way in to it has a hump that would hinder it. A lower start behind such a hump is noted, or listed as a reaction if it binds by over 1.8 eV. Each search's energies count from the lowest, in DFT, of a few forms of the layer alone, among them any lower one that it had itself made. These reactions were searched, unless a note says otherwise: the sort that is fastest on the clean face and up to two others, at the roomiest places that the layer leaves, and the likeliest of a few sorts of attack on the inhibitor. For each, the precursor was lowered into the layer from up to 32 starts, held with its bonds half made, and annealed. The lowest structures were climbed to saddles, or scanned along those bonds. Where the top was low, the precursor was also drawn back out by stages, to look for a higher point on its way in. DFT then converged the best path's top and its products, but didn't follow the path between them. A saddle has a negative curvature in DFT along the reacting bonds, and may have soft unstable motions besides. Where none was reached, the top is a structure that springs held, without the springs' energy, which can lie above or below the true saddle. Where the way in has a top too, the values are for the one whose free energy at 500 K is estimated to be higher, and each rate takes whichever is higher by its own method and temperature. A second learned potential also annealed some of the best structures, and its structure is used where DFT found that clearly lower. A lower pose or path, or another reaction altogether, may exist.", "states": "All of these are r²SCAN+rVV10's, unless a key names another method. An atom's number is its place in the cell, and a bonded neighbour is any atom within about 1.3 times the sum of the covalent radii, which at a saddle can be a mere contact. Energies count from the surface before the step, with any arriving gas far away. Atoms' moments are Hirshfeld's. The dipole is the whole cell's, and is positive where its positive end is on top. The room above a site is the mean distance to the inhibitors' nearest heavy atom from points 1.5, 3 and 4.5 Å above it, each counted up to 6 Å. Positions are those of the precursor and the atoms that hold it, with the vacuum along +z.", "rates": "Rates are by transition-state theory, from each named method's energies on r²SCAN+rVV10's structures, with a value for each temperature. The spread is the range of the methods' logarithms. rev-vdW-DF2 and optB88-vdW are close kin, so their agreement shows little. Gases are ideal, with their translation, rigid rotation, symmetry number and spin. Vibrations from the clean face are r²SCAN+rVV10's harmonic ones for the same sort of state without the inhibitor, so they leave out any entropy that crowding takes. Estimated vibrations come from a rule of ours, which turns a gas's rigid motions into soft vibrations and is fitted to calculated ones, so their prefactors are only typical ones. On 919 calculated states, most of them outside that fit, it misses the free energy's thermal part by 12% on average (about 13-fold in a rate at 280 °C), and by far more with bulky ligands, so it's shifted to match a like calculated state where there is one. Every site is taken to cover 0.2 nm², to match the calculated one, to ignore its neighbours and to trap each molecule that strikes it while it's empty. Desorption follows from that by detailed balance. “At once” marks a constant over kT/h, about 10¹³ s⁻¹, where this theory fails and no spread is given. A reaction's rate is how fast an unreacted site is converted for good, if that were its only reaction. A product can fall back until its by-product leaves, or until a further step uses it up, which is assumed to take a second. Only the time that a site spends unreacted is counted, so a rate can exceed that step's. The rate includes the wait for a molecule, so it can't exceed the collisions, and methods that all reach that limit may still differ on the barrier. Tunnelling, other conformers and a weakly bound molecule's free gliding are left out, so the spread isn't the whole error. These are single steps on an ideal face, and not rates of growth."}, "known_errors": ["A second check judged r²SCAN+rVV10's mean errors by pass marks that we fixed beforehand. Its measurements are mostly of small molecules, and its desorptions mostly of weakly bound ones, near 200 K. The 55 free-energy barriers to desorption from metals were 22% off, mostly too high, which passes, but is no better than guessing one value for all (rev-vdW-DF2 was 30% off, mostly too low, and misses). Without Au and Ag r²SCAN+rVV10's error is 32%, which would miss. The 31 on bare oxides and graphite were 18% off, which passes (rev-vdW-DF2 was 29% off, and misses). The 20 prefactors of desorption were 1.5 decades off, mostly too high, which only just passes, but is no better than guessing one value for all. The 16 free-energy barriers to a first reaction on metals were 26% off, mostly too low, which misses (rev-vdW-DF2 was 26% off, mostly too low, and misses). The 14 free-energy barriers to a layer's decomposition on metals were 51% off, mostly too high, which misses, and is no better than guessing one value for all (rev-vdW-DF2 was 50% off, and misses). The worst was four times too high, in a perfect layer that left its fragments no free site, and 3 more layers gave no value. The 10 chances that a precursor reacts at a collision were 4.2 decades off, too high in 8, which misses, and is no better than guessing one value for all (rev-vdW-DF2 was 4.0 decades off, too high in 8, and misses). About half of those references are our estimates from the dose that saturates a face, whereas the calculation is for its best site. The 12 chances that H₂ or CH₄ reacts at a collision with a metal were 1.6 decades off, too high in 12, which passes (rev-vdW-DF2 was 1.0 decades off, too high in 10, and passes). The 43 full layers' densities were 27% off, which misses. On metals the outcome was right for 42 of 43 molecules that react on heating, and 18 of 27 that leave whole, which misses. Another 5 of its slowest cases hadn't ended. No rate was checked for a precursor of Mo, Ru or Hf, on a native oxide, or for any precursor on a layer.", "The layer is one packing in a small periodic cell, on an ideal slab, and a missing molecule repeats in every cell. A real layer has a range of gaps, and boundaries and dirt, and can spread aside to make room. A co-reactant can also change it, as by hydrolysing a silane's remaining ligands. So these numbers don't say whether a real film grows. No barrier in a layer has been checked against a measurement.", "Forty cases on layers were searched again, from another seed and with twice the effort. In r²SCAN+rVV10, 76 bound states moved by 0.06 eV on average (5% of the binding), and three were lower by 0.2 to 0.9 eV. 126 reactions' tops moved by 0.15 eV (13% of their mean distance from the gas's level): 12 were lower by 0.2 to 1.3 eV, and 14 higher by 0.2 to 1.0. Both searches share their potentials and their rules for sites, and can miss the same path.", "Outside the rates, energies are electronic ones, extrapolated to no smearing, with no zero-point, thermal or entropy terms and no spin–orbit coupling. They hold for this slab and coverage, and the slab's size wasn't varied for this case.", "These are calculated steps on ideal slabs, and no forecast of whether or where a film grows, even where the methods agree. A rule that we built on such steps called 22 of 50 published cases of selective deposition rightly (44%), where always saying “no selectivity” gets 25."], "on_the_full_layer": {"the_layer_alone": {"room_above_the_roomiest_site_Å": 2.2, "work_function_eV": 2.87, "dipole_e_Å": 1.78}, "binding": {"value": {"quantity": "adsorption energy of the whole precursor, which is negative where it binds", "eV": {"r²SCAN+rVV10": -2.56, "optB88-vdW": -2.49, "rev-vdW-DF2": -2.38}, "agreement": "The slab's 3 methods with dispersion agree on the sign, and span 0.18 eV, or 7% of r²SCAN+rVV10's value."}, "held_by": "bonding of its Mo to the face's W, bonding of its Cl to the face's W, bonding of its Mo to an inhibitor's Si and bonding of its Cl to an inhibitor's Si", "shortest_distances_Å": {"its Mo to an inhibitor's Si": 2.62, "its Cl to the face's W": 2.38, "its Mo to the face's W": 2.58}, "height_of_its_Mo_above_the_undisturbed_layer's_highest_heavy_atom_Å": -4.0, "bader_charge_of_the_bound_molecule_e": -1.88, "notes_on_the_results": {"doubts": ["The search met a form of the layer that lies 0.19 eV below the one that it was given, and its energies count from that."]}}, "reactions": [{"sort": "scission of its Mo–Cl bond", "equation": "MoCl₅ → MoCl₄* + Cl*"}], "not_searched": ["No further reaction was searched, since in the learned potential the precursor reacts freely with the face itself."], "rates": {"celsius": [250, 400, 550], "gas_pressure_Pa": 10, "log10_collisions_with_a_site_per_second": [4.1, 4.1, 4.0], "the_whole_molecule": {"vibrations": "estimated", "entropy_of_adsorption_J_per_mol_K_at_400_C_and_1_bar": -207, "desorption": {"log10_prefactor_per_second_at_400_C": 18.7, "arrhenius_activation_energy_eV_at_400_C": {"r²SCAN+rVV10": 2.48, "rev-vdW-DF2": 2.29, "optB88-vdW": 2.41}, "log10_rate_constant_per_second": {"r²SCAN+rVV10": [-5.2, 0.1, 3.5], "rev-vdW-DF2": [-3.5, 1.5, 4.6], "optB88-vdW": [-4.6, 0.6, 3.9], "spread": [1.7, 1.4, 1.1]}}, "log10_share_of_sites_taken_if_it_did_not_react": {"r²SCAN+rVV10": [0.0, 0.0, -0.1], "rev-vdW-DF2": [0.0, 0.0, -0.7], "optB88-vdW": [0.0, 0.0, -0.2], "spread": [0.0, 0.0, 0.6]}}, "reactions": [{"equation": "MoCl₅ → MoCl₄* + Cl*"}]}}, "run_times": ["annealing of the layer with the learned potential PET-MAD and D3(BJ), 2 runs (134 to 159 atoms): 499 to 557 s each on 16 vCPUs (AMD EPYC).", "search for the precursor's poses on the layer with the learned potential PET-MAD and D3(BJ), 2 runs (140 to 165 atoms): 662 to 753 s each on 16 vCPUs (AMD EPYC, Intel Xeon).", "search for the precursor's reaction in the layer with the learned potential PET-MAD and D3(BJ), 2 runs (140 to 165 atoms): 3,152 to 4,194 s each on 16 vCPUs (AMD EPYC, Intel Xeon).", "r²SCAN+rVV10 relaxation of a molecule in the DFT code, with the learned potential PET-MAD choosing the steps (6 atoms): 104 s on 8 vCPUs (AMD EPYC).", "r²SCAN+rVV10 single point of a molecule in the DFT code, with a search for lower electronic states (6 atoms): 59 s on 8 vCPUs (AMD EPYC).", "r²SCAN+rVV10 relaxation, with the learned potential PET-MAD choosing the steps, 8 runs (140 to 165 atoms): 496 to 1,970 s each on 32 vCPUs (AMD EPYC, Intel Xeon).", "anneals by molecular dynamics, and relaxations with a learned potential, and not DFT, 5 runs (140 to 165 atoms): 116 to 187 s each on one shared H100.", "r²SCAN+rVV10 relaxation, with the learned potential PET-MAD choosing the steps, 6 runs (134 to 159 atoms): 113 to 2,636 s each on 16 vCPUs (AMD EPYC, Intel Xeon).", "r²SCAN+rVV10 single point, with a search for lower electronic states, 2 runs (134 to 159 atoms): 907 to 962 s each on 16 vCPUs (AMD EPYC).", "r²SCAN+rVV10 single point, with a search for lower electronic states, 7 runs (140 to 165 atoms): 372 to 681 s each on 32 vCPUs (AMD EPYC, Intel Xeon).", "r²SCAN+rVV10 search for a saddle in the DFT code, with the learned potential PET-MAD choosing the steps, 2 runs (165 atoms): 599 to 771 s each on 32 vCPUs (AMD EPYC).", "rev-vdW-DF2 single point, with a search for lower electronic states, 6 runs (134 to 165 atoms): 418 to 1,115 s each on 16 vCPUs (AMD EPYC, Intel Xeon).", "optB88-vdW single point, with a search for lower electronic states, 6 runs (134 to 165 atoms): 423 to 1,224 s each on 16 vCPUs (AMD EPYC, Intel Xeon).", "rev-vdW-DF2 single point of a molecule in the DFT code, with a search for lower electronic states (6 atoms): 35 s on 8 vCPUs (AMD EPYC).", "optB88-vdW single point of a molecule in the DFT code, with a search for lower electronic states (6 atoms): 36 s on 8 vCPUs (AMD EPYC).", "r²SCAN+rVV10 held relaxation, with the learned potential PET-MAD choosing the steps, 2 runs (140 atoms): 459 to 884 s each on 32 vCPUs (AMD EPYC).", "rev-vdW-DF2 single point, with a search for lower electronic states, 3 runs (140 atoms): 170 to 1,078 s each on 32 vCPUs (AMD EPYC, Intel Xeon).", "optB88-vdW single point, with a search for lower electronic states, 3 runs (140 atoms): 173 to 258 s each on 32 vCPUs (AMD EPYC, Intel Xeon)."]}